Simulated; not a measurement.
{"formula": "Fe3PtAs4", "space_group": "Pm", "property": "plasma frequency and Fermi velocity", "method": {"name": "r²SCAN", "program": "The DFT code and BoltzTraP2 26.3.1", "known_error": "In our tests on 28 metals, its plasma frequencies missed the measured ones by 13% in the median and were mostly too high, most of all in the magnets Fe and FeSn, at 1.7 and 2.6 times the measured."}, "notes": ["BoltzTraP2 interpolated the bands from 1220 irreducible k-points. The sums over the Fermi surface are at 300 K, without spin–orbit coupling. The plasma frequency is Drude's, unscreened. All electrons are taken to have one mean free path λ, which isn't calculated. Correlations that make electrons heavier are left out.", "These are the figures of the magnetic order that is given, and can change much with that order.", "The remaining notes are on the crystal's structure and ground state.", "r²SCAN puts the magnetic metals Cr, Fe and Co too low in energy beside many of their compounds, so one that has been made can seem unstable, most of all where that element is among its competing phases.", "r²SCAN can give a metal moments that are too large, or that the real one lacks, and can choose the wrong order."], "caution": "The crystal's structure or ground state is in some doubt; see the notes after the results.", "values": {"plasma_frequency_eV": 2.7, "rms_fermi_velocity_1e5_m_per_s": 3.09, "resistivity_times_mean_free_path_1e-16_ohm_m2": 23.5, "lowest_plasma_frequency_eV": 2.21, "highest_plasma_frequency_eV": 2.93, "resistivity_times_mean_free_path_along_best_axis_1e-16_ohm_m2": 20.0, "resistivity_times_mean_free_path_along_worst_axis_1e-16_ohm_m2": 31.5, "spin_polarisation_of_current_percent": 29}, "structure": {"cell": {"a": 5.556, "b": 3.549, "c": 6.228, "beta": 89.74}, "sites": [["Fe", "1a", 0, 0, 0], ["Fe", "1a", 0.4997, 0, 0.898], ["Fe", "1b", 0.5133, 0.5, 0.5098], ["Pt", "1b", 0.0143, 0.5, 0.4061], ["As", "1a", 0.3165, 0, 0.2715], ["As", "1a", 0.7971, 0, 0.6289], ["As", "1b", 0.2189, 0.5, 0.788], ["As", "1b", 0.7046, 0.5, 0.1145]], "relaxed_in": "r²SCAN", "starting_structure": "a guess, made by putting other elements into another crystal's structure, and relaxing or resizing it with learned potentials"}, "ground_state": {"method": "r²SCAN", "program": "dft", "energy_above_hull_meV_per_atom": 166, "magnetic_order": "ferrimagnetic", "kind_of_order_is_decided_in_this_method": false}, "notes_on_the_results": {"notes": ["The plasma frequency is 2.93 eV at 12° from [101], 2.91 along b and 2.21 at 19° from [10−1], with a root mean square of 2.70.", "The resistivity times λ is 20.0 × 10⁻¹⁶ Ω m² along b, 21.8 at 10° from [101] and 31.5 at 17° from [10−1], with a harmonic mean of 23.5.", "The mean plasma frequency is 2.17 eV for the majority spin and 1.61 eV for the minority spin, which add in squares. In these sums the two spins have 0.21 and 0.24 states per eV and atom, with root-mean-square velocities of 3.62 and 2.53 × 10⁵ m/s. With one relaxation time, the current's spin polarisation is 29%, in favour of the majority spin.", "The remaining notes are on the crystal's structure and ground state.", "The magnetic order is undecided, since the lowest states are too close to rank with confidence.", "Against the structure on which the magnetic orders were first compared, the lowest one's relaxation strains the crystal by up to 1.7% and shifts atoms by up to 0.08 Å."]}, "run_times": {"this_property": ["r²SCAN single point with band energies, 6 runs (8 atoms, 672 k-points, spin-polarised): from 32 s (bands at 610 k-points) to 1.9 min (bands at 320 k-points) on 16 vCPUs, summing to 6.2 min.", "BoltzTraP2, band interpolation and Boltzmann transport, 3 runs (8 atoms): from 6 s (10 bands, 171 irreducible k-points) to 10 s (12 bands, 1,220 irreducible k-points) on 4 vCPUs (AMD EPYC), summing to 23 s.", "Together these used 1.7 vCPU-hours."]}}